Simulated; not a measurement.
{"formula": "Ca3MgNi", "space_group": "C2/m", "property": "magnetic ground state among collinear orders", "method": {"name": "r²SCAN", "program": "dft", "known_error": "On metals of V to Ni other than oxides and halides in our tests, it told rightly whether a magnet has a net moment or is an antiferromagnet in 82 of 96, made strong magnets' net moments 14% too large on average, and gave moments to 13 of 22 that have no magnetic order. Its competing phases and elements may have used any of our builds. Put on one zero, their energies agreed within 0.13 meV per atom in nine of ten, but about one magnetic run in fifty ended in another state."}, "notes": ["The moments are spins alone, and a site's is that within a sphere whose radius is about 0.4 of its atom's shortest bond.", "Plain r²SCAN's moments in the antiferromagnetic metals that we tested were about right where the measured ones are large, but 1 to 2 μB too high where those are about 2 μB or less. Plain r²SCAN also gives moments, small or large, to many metals that have no magnetic order."], "caution": "Some of these results are doubtful; see the notes after them.", "values": {"magnetic_order": "antiferromagnetic", "kind_of_order_is_decided_in_this_method": true, "net_moment_μB_per_formula_unit": 0.0, "site_moments_μB": {"Ni": [0.21, -0.21]}, "list_of_orders": [{"order": "the ground state's order (spins opposed in none of the Ni–Ni pairs at 7.63 Å and all at 8.94 Å)", "energy_meV_per_magnetic_atom": -3.1}, {"order": "parallel spins", "energy_meV_per_magnetic_atom": 0}, {"order": "spins opposed in all of the Ni–Ni pairs at 7.63 Å and none at 8.94 Å", "energy_meV_per_magnetic_atom": 3.3}, {"order": "spins opposed in all of the Ni–Ni pairs at 7.63 Å and all at 8.94 Å", "energy_meV_per_magnetic_atom": 4.3}]}, "structure": {"cell": {"a": 16.916, "b": 3.959, "c": 11.199, "beta": 124.67}, "sites": [["Ca", "4i", 0.0896, 0, 0.4525], ["Ca", "4i", 0.3253, 0, 0.1913], ["Ca", "4i", 0.3544, 0, 0.771], ["Mg", "4i", 0.0647, 0, 0.9291], ["Ni", "4i", 0.2598, 0, 0.4583]], "relaxed_in": "r²SCAN", "starting_structure": "a calculated one from the Alexandria database"}, "ground_state": {"method": "r²SCAN", "program": "dft", "energy_above_hull_meV_per_atom": 53}, "notes_on_the_results": {"notes": ["By their coarse meshes of k-points, the list's energies can be several meV off.", "Spins are parallel out to 8.69 Å, and opposed in all of the Ni–Ni pairs at 8.94 Å and in none at 9.35 Å. DFT often gives a metal weak moments that the real one lacks, so this one's may not be real.", "This is the lowest state found from 13 collinear starts. The list's distances and energies, per Ni, are from rougher runs with fewer k-points, on the structure relaxed from parallel spins. With the full k-points, and relaxed only where that promised a gain, this state lies 6.0 meV per Ni below parallel spins. Relaxing this order promised next to no gain, so its structure is the one to which the parallel start relaxed. The list leaves out the state without moments, which lies at +4.7."]}}